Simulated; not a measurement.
{"formula": "Ni3Ir2B2", "space_group": "C2/m", "property": "plasma frequency and Fermi velocity", "method": {"name": "r²SCAN", "program": "The DFT code and BoltzTraP2 26.3.1", "known_error": "In our tests on 28 metals, its plasma frequencies missed the measured ones by 13% in the median and were mostly too high, most of all in the magnets Fe and FeSn, at 1.7 and 2.6 times the measured."}, "notes": ["BoltzTraP2 interpolated the bands from 2018 irreducible k-points. The sums over the Fermi surface are at 300 K, without spin–orbit coupling. The plasma frequency is Drude's, unscreened. All electrons are taken to have one mean free path λ, which isn't calculated. Correlations that make electrons heavier are left out."], "structure": {"cell": {"a": 8.213, "b": 2.807, "c": 6.725, "beta": 113.44}, "sites": [["Ni", "2a", 0, 0, 0], ["Ni", "4i", 0.1178, 0, 0.4327], ["Ir", "4i", 0.3359, 0, 0.1975], ["B", "4i", 0.3457, 0, 0.7575]], "relaxed_in": "r²SCAN", "starting_structure": "a calculated one from the Alexandria database"}, "values": {"plasma_frequency_eV": 4.0, "rms_fermi_velocity_1e5_m_per_s": 2.85, "resistivity_times_mean_free_path_1e-16_ohm_m2": 10.0, "lowest_plasma_frequency_eV": 3.32, "highest_plasma_frequency_eV": 4.37, "resistivity_times_mean_free_path_along_best_axis_1e-16_ohm_m2": 8.92, "resistivity_times_mean_free_path_along_worst_axis_1e-16_ohm_m2": 12.7}, "ground_state": {"method": "r²SCAN", "program": "dft", "energy_above_hull_meV_per_atom": 59, "magnetic_order": "none"}, "notes_on_the_results": {"notes": ["The plasma frequency is 4.37 eV at 7° from a, 4.23 along b and 3.32 at 7° from the normal to the ab plane, with a root mean square of 4.00. On their own k-mesh, these sums have 0.77 states per eV and atom at the Fermi level.", "The resistivity times λ is 8.92 × 10⁻¹⁶ Ω m² along b, 9.14 at 5° from a and 12.7 at 5° from the normal to the ab plane, with a harmonic mean of 10.0."]}, "run_times": {"this_property": ["r²SCAN single point with band energies, 6 runs (7 atoms, 675 k-points): from 7 s (bands at 320 k-points) to 16 s (bands at 1,009 k-points) on 16 vCPUs (AMD EPYC), summing to 67 s.", "BoltzTraP2, band interpolation and Boltzmann transport, 3 runs (7 atoms, 7 bands): from 6 s (262 irreducible k-points) to 26 s (2,018 irreducible k-points) on 4 vCPUs (AMD EPYC), summing to 39 s.", "Together these used 20 vCPU-minutes."]}}